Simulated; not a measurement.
{"formula": "BaIr(PO4)2", "space_group": "C2/m", "property": "band gap and magnetic moments under pressure", "method": {"name": "r²SCAN, from cells of slightly less and more volume with the shape and atoms relaxed, at 0 K", "program": "The DFT code (and the DFT code for the ground state's spin–orbit coupling)", "known_error": "In our tests of r²SCAN on nine mostly stiff crystals without moments, the gap's dE/d ln V was on average 1.0 eV from the measured one and its dE/dP 7 meV per GPa, though a soft crystal's error per GPa can be many times that, and those tests say nothing of a magnet's slopes."}, "notes": ["The slopes leave out spin–orbit coupling, which can change them.", "The remaining notes are on the crystal's structure and ground state.", "The magnetic orders were compared without spin–orbit coupling, which is strong on Ir, and can change which is lowest.", "r²SCAN can choose the wrong magnetic order, or give one to a crystal that really has none."], "caution": "Some of these results are doubtful; see the notes after them.", "structure": {"cell": {"a": 8.044, "b": 5.218, "c": 7.84, "beta": 95.53}, "sites": [["Ba", "2a", 0, 0, 0], ["Ir", "2c", 0, 0, 0.5], ["P", "4i", 0.3734, 0, 0.7016], ["O", "4i", 0.2428, 0, 0.5449], ["O", "4i", 0.3134, 0, 0.8785], ["O", "8j", 0.0158, 0.2572, 0.3115]], "relaxed_in": "r²SCAN", "starting_structure": "a calculated one, made by putting other elements into a structure from the Materials Project or the Crystallography Open Database and relaxing it with the learned potential PET-OMat"}, "values": {"gap_slope_with_pressure_meV_per_GPa": 2.2, "gap_slope_with_log_volume_eV": -0.14, "least_direct_gap_slope_with_log_volume_eV": 0.28, "log_moment_slope_with_log_volume": -0.39, "hydrostatic_bulk_modulus_GPa": 63.8}, "ground_state": {"method": "r²SCAN", "program": "The DFT code, and the DFT code for spin–orbit coupling, in r²SCAN's locally collinear form", "energy_above_hull_meV_per_atom": 32, "band_gap_eV": 0.27, "band_gap_with_spin_orbit_eV": 0.43, "magnetic_order": "antiferromagnetic", "kind_of_order_is_decided_in_this_method": false}, "notes_on_the_results": {"notes": ["With 1% less and more volume (steps of 0.01 in ln V), and the shape and atoms relaxed, in the same magnetic order, the pressure changes by +0.64 and −0.63 GPa, which is a bulk modulus of 63.8 GPa. Each 1% of volume changes a by 0.57%, b by 0.03% and c by 0.37%, and the angles too.", "The r²SCAN gap changes by +1 meV when squeezed and by −2 meV when stretched, so dE/d ln V is −0.14 eV and dE/dP is 2.2 meV per GPa.", "The least direct gap changes by −3 meV when squeezed and by +3 meV when stretched, so its dE/d ln V is 0.28 eV and its dE/dP is −4.3 meV per GPa.", "The integral of the spin density's size, which is 0.08 μB per atom, changes by +0.39% when squeezed and by −0.39% when stretched, so d ln m/d ln V is −0.39.", "A slope of under 1 eV in the volume is within the method's error, so even its sign is unsure.", "The remaining notes are on the crystal's structure and ground state.", "In its magnetic order, a distortion strains the crystal by up to 0.4% and shifts atoms by up to 0.03 Å, which is averaged out in the structure that is given.", "Without a U, the gap in r²SCAN of a compound with moments on an open d shell can be several times too narrow.", "Spin–orbit coupling takes the ground state's largest spin moment from 0.43 to 0.10 μB.", "The two runs' gaps are 0.44 eV with the coupling and 0.28 eV without it, and the gap that is given adds that change to the ground state's own. The spins' common axis was held where it started, and another may be lower in energy.", "With spin–orbit coupling, Ir's spin density can point many ways within each atom, and r²SCAN has no unique form for that. The run with it takes the locally collinear form, which follows the spin's direction at each point. The gap and Ir's spin can depend strongly on that choice, and on the code. The projected form, which is the DFT code's default and takes only the spin along one axis, tends to give narrower gaps, and the multicollinear form wider ones. None is known to be the most accurate."]}, "run_times": {"this_property": ["r²SCAN relaxation in a fixed cell, 9 runs (24 atoms, 128 k-points, spin-polarised): from 40 s (4 steps) to 1.9 min (8 steps) on 16 vCPUs (AMD EPYC), summing to 12 min.", "r²SCAN single point with band energies, 3 runs (24 atoms, 128 k-points, bands at 215 k-points, spin-polarised): 41 to 47 s each on 16 vCPUs (AMD EPYC), summing to 2.2 min.", "Together these used 3.8 vCPU-hours."]}}